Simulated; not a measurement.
{"material": "amorphous SiO₂/largely crystalline HfO₂ with an oxide layer of 50% Ca and 50% Y", "family": "dipole layers between amorphous silica and largely crystalline hafnia", "design": {"dopant": "Ca", "codopant": "Y", "share": 50}, "added_cations_1e14_per_cm2": {"Ca": 3.63, "Y": 3.63}, "method": "Learned potentials made this structure. NEP89 quenched the two films, and PET-MAD relaxed them, and then, with every mass set to 25 u, melted the middle of the stack at 5000 K, held it at 3200 K for 4.5 ps, cooled it to 1400 K in 9 ps and then to 100 K, and relaxed it. r²SCAN at 500 eV (PAW, Γ point, dipole correction) then relaxed it for up to 12 steps, towards 0.12 eV/Å. Atoms tagged 0 stayed where the potentials put them, and those tagged 2 moved as one body. The undoped stacks' and crystalline oxides' values were calculated beforehand in the DFT code, with the same PAW files. A threshold shift is the vacuum step of a blank, which is the same stack with a layer of HfO₂, less this stack's.", "check_against_measurements": "This method missed its check: for six elements, differences between mean shifts were 0.32 V off, where 0.25 was allowed and predicting no change gives 0.44. That supports a large change's direction, and not its size. The other quantities are unchecked. No measured shift was compared for Ca. Measured with Y alone, in other stacks: −0.14 V for 0.1 nm of its oxide, and −0.22 V for 0.7 nm (Zheng et al., IEEE Transactions on Electron Devices, 2022).", "limits": "There is no silicon channel, gate metal or fixed charge, and the layer was put at the interface by hand. The potentials have no explicit long-range electrostatics. PET-MAD's energies favour large dipoles more than r²SCAN's do, so it probably exaggerates differences between layers. The slab's free faces can set its gap. The melt's height is fixed by an assumed volume for each oxide, which the added thickness mostly repeats.", "note": "This is one small glass. Its step scatters from glass to glass by 0.6 to 1.2 V, depending on the layer, so only the mean of many is a prediction. A state's shares are as the DFT code divides it among the atoms, and another division would give other shares.", "zero_of_the_shifts": "The blank only adds HfO₂ to HfO₂, which should shift nothing, yet its vacuum step lies 0.26 ± 0.05 V from that of the stack with no layer, for an unknown cause. So the zero of these shifts is unsure by about that much, and those from the blank were mostly more negative than the measured ones.", "threshold_shift_of_all_cells_V": {"mean": -0.735, "standard_error": 0.08, "cells": 128, "mean_from_the_stack_with_no_layer": -0.47}, "r2SCAN": {"vacuum_step_hafnia_less_silica_eV": -1.104, "slab_gap_eV": 4.461, "highest_filled_state_shares": {"Si": 0.0, "O": 0.94, "Hf": 0.04, "Ca": 0.01, "Y": 0.0}, "lowest_empty_state_shares": {"Si": 0.0, "O": 0.4, "Hf": 0.59, "Ca": 0.0, "Y": 0.0}, "threshold_shift_V": -0.405, "largest_force_left_eV_per_angstrom": 0.096, "dopants": {"Ca": {"effective_coordination_number": 5.09, "oxygen_bond_angstrom": 2.39, "share_of_its_oxygens_on_Si": 0.65, "share_of_its_oxygens_on_Hf": 0.35}, "Y": {"effective_coordination_number": 6.39, "oxygen_bond_angstrom": 2.331, "share_of_its_oxygens_on_Si": 0.4, "share_of_its_oxygens_on_Hf": 0.72}}, "Si_O_Si_bridges": 42, "oxygens_on_one_Si": 12, "O_O_bonds": 0}, "structure_from_the_learned_potentials": {"cell_angstrom": [10.5, 10.5, 29.0], "elements": "Si O O O O O O Si O Si O O Si O Si Si O O O O O O O Si O Si Si Si O Si O O Si O Si O O O Si Si O O O O O O Si Si O O O O O O Si Si O O O O O Si Si O O O O Si O Si O Si O Hf Hf O Hf Hf Hf O O Hf Hf O O Hf Hf O Hf O O O O O O O Hf O Hf Hf O O O Hf O O O O O O Hf O O Hf O O O Hf O O O Hf O O O Hf O Hf O O O O O O O Hf Hf O Hf Hf O O O O O O O O O O Ca O Y Y Ca O O Y Ca Y Ca O", "tags": "000101010101000101100110101010011100000101101001111000110010110010111110122221212221221211212122211112212211221111111222222112211121212112212111111111111111111111", "positions_angstrom": [[4.192, 7.309, 6.294], [10.113, 2.678, 6.97], [5.676, 0.878, 5.172], [3.362, 3.994, 10.79], [7.445, 2.252, 6.677], [3.93, 5.6, 12.611], [2.158, 2.069, 6.448], [5.432, 8.823, 11.758], [2.629, 6.923, 6.066], [1.2, 1.881, 13.941], [1.363, 6.406, 8.395], [0.498, 5.601, 11.038], [7.486, 5.762, 8.628], [6.693, 7.176, 8.515], [5.198, 10.013, 5.991], [9.201, 0.295, 9.613], [8.448, 8.192, 6.427], [7.753, 5.592, 10.232], [8.986, 6.959, 12.227], [10.499, 6.681, 6.027], [5.989, 3.708, 5.304], [2.027, 1.839, 11.03], [2.777, 6.667, 10.497], [3.377, 1.341, 7.244], [0.835, 7.184, 13.313], [1.363, 6.176, 6.767], [8.867, 0.812, 12.783], [5.959, 2.256, 6.054], [4.426, 8.469, 12.969], [1.162, 3.162, 7.13], [6.44, 9.789, 7.012], [7.014, 5.273, 12.78], [1.27, 6.626, 9.965], [0.331, 0.686, 9.38], [8.837, 1.728, 7.275], [5.156, 6.067, 5.935], [8.263, 9.516, 8.83], [6.666, 4.734, 7.674], [5.213, 7.354, 9.132], [9.788, 5.434, 16.62], [4.788, 8.552, 5.388], [4.603, 2.126, 12.111], [5.037, 5.952, 10.008], [4.737, 2.256, 7.154], [5.932, 10.352, 12.011], [1.644, 3.34, 8.686], [6.424, 5.077, 6.08], [5.818, 1.258, 12.831], [8.978, 0.336, 11.209], [2.216, 3.058, 13.186], [9.344, 4.26, 17.83], [8.926, 6.031, 7.945], [8.643, 1.626, 8.882], [3.774, 10.405, 6.66], [3.127, 2.753, 11.798], [7.589, 6.291, 11.698], [4.245, 7.67, 7.892], [7.83, 5.786, 5.58], [5.04, 8.6, 10.19], [1.404, 4.589, 6.444], [1.289, 2.4, 15.496], [0.07, 6.961, 11.924], [8.938, 6.659, 6.434], [8.978, 0.225, 6.662], [8.785, 10.108, 13.783], [2.813, 1.052, 8.741], [0.488, 7.933, 10.625], [1.585, 1.762, 9.479], [10.221, 1.767, 13.232], [3.806, 5.538, 11.013], [6.602, 7.629, 11.939], [8.029, 9.513, 7.22], [5.887, 1.658, 18.061], [9.548, 1.48, 23.401], [4.3, 9.313, 22.3], [0.801, 7.874, 23.825], [6.049, 1.478, 23.402], [3.434, 1.466, 15.67], [9.548, 6.729, 23.4], [4.342, 9.539, 20.183], [2.55, 8.197, 22.008], [7.798, 9.316, 22.304], [2.549, 6.726, 23.397], [4.354, 4.257, 20.194], [0.796, 5.434, 23.767], [0.799, 4.063, 22.299], [9.532, 5.571, 19.672], [7.794, 5.436, 23.774], [2.393, 0.442, 19.621], [2.517, 9.486, 18.262], [7.8, 2.628, 23.827], [8.048, 1.481, 19.337], [6.049, 2.949, 22.012], [3.644, 6.484, 15.266], [7.8, 7.877, 23.828], [4.298, 7.874, 23.826], [7.798, 4.066, 22.302], [0.842, 9.624, 20.241], [4.222, 8.265, 18.592], [6.039, 0.336, 19.698], [7.744, 9.585, 20.155], [2.549, 2.946, 22.007], [4.297, 2.625, 23.826], [4.572, 5.348, 16.615], [7.794, 0.187, 23.776], [9.537, 0.227, 21.817], [4.205, 3.282, 16.279], [8.924, 5.565, 15.307], [0.801, 2.625, 23.825], [2.544, 0.222, 21.815], [2.463, 5.721, 19.693], [5.935, 4.267, 18.152], [4.282, 6.838, 20.051], [4.298, 2.919, 18.555], [0.875, 8.335, 16.02], [4.188, 10.238, 16.055], [7.792, 2.276, 16.306], [0.8, 9.313, 22.299], [9.548, 8.201, 22.012], [6.044, 0.226, 21.816], [0.796, 0.184, 23.769], [4.299, 4.064, 22.299], [2.546, 5.472, 21.814], [5.919, 9.521, 18.168], [6.025, 5.228, 15.395], [6.049, 6.726, 23.401], [6.043, 5.475, 21.814], [6.019, 5.656, 19.72], [2.868, 4.404, 18.164], [0.696, 6.833, 19.644], [4.299, 0.183, 23.772], [7.778, 6.698, 19.669], [6.05, 8.199, 22.012], [4.185, 1.508, 19.969], [9.537, 5.476, 21.815], [7.587, 2.974, 18.114], [9.601, 0.177, 19.71], [9.549, 2.95, 22.012], [2.549, 1.477, 23.399], [0.896, 8.206, 17.948], [4.299, 5.432, 23.77], [5.57, 6.803, 17.861], [7.799, 4.22, 20.095], [0.775, 4.331, 20.038], [2.705, 6.994, 18.031], [9.684, 9.397, 18.186], [9.613, 6.723, 17.644], [0.619, 1.482, 19.185], [2.212, 0.601, 14.092], [5.375, 1.298, 14.394], [9.376, 8.201, 14.765], [7.533, 8.86, 16.016], [1.072, 3.164, 17.662], [5.41, 6.561, 13.783], [1.927, 5.361, 14.254], [2.81, 1.662, 17.748], [7.436, 1.782, 12.859], [7.765, 8.219, 18.055], [2.648, 8.783, 14.602], [6.478, 0.221, 16.112], [7.587, 3.859, 14.53], [0.816, 5.024, 16.349]]}, "structure_after_r2SCAN": {"cell_angstrom": [10.5, 10.5, 29.0], "elements": "Si O O O O O O Si O Si O O Si O Si Si O O O O O O O Si O Si Si Si O Si O O Si O Si O O O Si Si O O O O O O Si Si O O O O O O Si Si O O O O O Si Si O O O O Si O Si O Si O Hf Hf O Hf Hf Hf O O Hf Hf O O Hf Hf O Hf O O O O O O O Hf O Hf Hf O O O Hf O O O O O O Hf O O Hf O O O Hf O O O Hf O O O Hf O Hf O O O O O O O Hf Hf O Hf Hf O O O O O O O O O O Ca O Y Y Ca O O Y Ca Y Ca O", "tags": "000101010101000101100110101010011100000101101001111000110010110010111110122221212221221211212122211112212211221111111222222112211121212112212111111111111111111111", "positions_angstrom": [[4.192, 7.309, 6.294], [10.113, 2.678, 6.97], [5.676, 0.878, 5.172], [3.263, 4.097, 10.831], [7.445, 2.252, 6.677], [4.07, 5.704, 12.618], [2.158, 2.069, 6.448], [5.45, 8.834, 11.665], [2.629, 6.923, 6.066], [1.139, 1.702, 13.727], [1.363, 6.406, 8.395], [0.534, 5.6, 10.995], [7.486, 5.762, 8.628], [6.693, 7.176, 8.515], [5.198, 10.013, 5.991], [9.189, 0.272, 9.596], [8.448, 8.192, 6.427], [7.783, 5.566, 10.208], [8.994, 6.989, 12.166], [10.499, 6.681, 6.027], [5.989, 3.708, 5.304], [1.988, 1.859, 10.99], [2.81, 6.73, 10.521], [3.377, 1.341, 7.244], [0.854, 7.205, 13.184], [1.363, 6.176, 6.767], [8.726, 0.761, 12.711], [5.959, 2.256, 6.054], [4.518, 8.51, 12.921], [1.162, 3.162, 7.13], [6.44, 9.789, 7.012], [7.004, 5.343, 12.711], [1.325, 6.637, 9.949], [0.316, 0.67, 9.369], [8.837, 1.728, 7.275], [5.156, 6.067, 5.935], [8.263, 9.516, 8.83], [6.666, 4.734, 7.674], [5.213, 7.354, 9.132], [9.776, 5.111, 16.233], [4.788, 8.552, 5.388], [4.579, 2.18, 11.949], [5.046, 5.944, 9.98], [4.737, 2.256, 7.154], [5.926, 10.384, 11.758], [1.644, 3.34, 8.686], [6.424, 5.077, 6.08], [5.763, 1.248, 12.605], [8.932, 0.202, 11.183], [2.165, 2.987, 13.144], [9.256, 3.924, 17.39], [8.926, 6.031, 7.945], [8.643, 1.626, 8.882], [3.774, 10.405, 6.66], [3.08, 2.787, 11.742], [7.585, 6.332, 11.631], [4.245, 7.67, 7.892], [7.83, 5.786, 5.58], [4.986, 8.609, 10.131], [1.404, 4.589, 6.444], [1.198, 1.993, 15.316], [0.062, 6.966, 11.824], [8.938, 6.659, 6.434], [8.978, 0.225, 6.662], [8.436, 10.144, 13.8], [2.813, 1.052, 8.741], [0.477, 7.932, 10.535], [1.562, 1.755, 9.448], [10.131, 1.631, 13.083], [3.85, 5.6, 11.053], [6.661, 7.697, 11.802], [8.029, 9.513, 7.22], [5.806, 1.298, 17.638], [9.457, 1.027, 22.951], [4.209, 8.86, 21.85], [0.71, 7.421, 23.374], [5.958, 1.025, 22.951], [3.367, 1.176, 15.346], [9.457, 6.276, 22.95], [4.283, 9.107, 19.732], [2.459, 7.743, 21.557], [7.707, 8.863, 21.853], [2.458, 6.273, 22.947], [4.308, 3.838, 19.79], [0.705, 4.98, 23.316], [0.708, 3.609, 21.848], [9.429, 5.178, 19.248], [7.703, 4.983, 23.323], [2.312, 0.07, 19.19], [2.466, 9.167, 17.814], [7.709, 2.175, 23.377], [7.941, 1.07, 18.908], [5.958, 2.495, 21.562], [3.678, 6.402, 15.158], [7.709, 7.424, 23.378], [4.207, 7.421, 23.376], [7.706, 3.613, 21.851], [0.726, 9.157, 19.716], [4.126, 7.896, 18.141], [5.972, -0.068, 19.246], [7.644, 9.152, 19.714], [2.458, 2.493, 21.556], [4.206, 2.172, 23.376], [4.499, 4.988, 16.295], [7.703, -0.266, 23.326], [9.446, -0.226, 21.366], [4.11, 2.97, 15.914], [8.961, 5.301, 14.899], [0.71, 2.171, 23.375], [2.454, -0.231, 21.365], [2.351, 5.372, 19.291], [5.864, 3.902, 17.749], [4.184, 6.434, 19.616], [4.238, 2.54, 18.186], [0.788, 8.117, 15.742], [4.132, 9.94, 15.669], [7.727, 1.945, 15.895], [0.708, 8.859, 21.849], [9.457, 7.748, 21.562], [5.953, -0.228, 21.366], [0.705, -0.27, 23.318], [4.208, 3.61, 21.849], [2.455, 5.019, 21.364], [5.862, 9.157, 17.683], [5.98, 4.937, 15.133], [5.958, 6.273, 22.95], [5.952, 5.022, 21.364], [5.929, 5.269, 19.314], [2.828, 4.074, 17.793], [0.561, 6.436, 19.306], [4.208, -0.27, 23.321], [7.691, 6.3, 19.228], [5.959, 7.746, 21.562], [4.131, 1.089, 19.574], [9.446, 5.023, 21.365], [7.496, 2.594, 17.697], [9.472, -0.233, 19.259], [9.458, 2.497, 21.562], [2.458, 1.024, 22.948], [0.778, 7.907, 17.663], [4.208, 4.979, 23.32], [5.521, 6.445, 17.507], [7.722, 3.805, 19.66], [0.687, 3.911, 19.568], [2.53, 6.682, 17.706], [9.46, 9.06, 17.673], [9.557, 6.387, 17.258], [0.516, 1.069, 18.806], [2.175, 0.434, 13.704], [5.309, 1.125, 14.144], [9.334, 8.049, 14.509], [7.151, 8.189, 15.398], [0.988, 2.83, 17.383], [5.627, 6.718, 13.909], [1.952, 5.34, 14.048], [2.73, 1.332, 17.425], [7.368, 1.805, 12.634], [7.606, 7.757, 17.586], [2.607, 8.6, 14.342], [6.464, -0.159, 15.602], [7.539, 3.695, 14.205], [0.808, 4.701, 16.008]]}, "run_times": ["melt and quench of 2 cells with the learned potential PET-MAD, 64 runs (162 atoms): 2,284 to 5,014 s each on 4 vCPUs (AMD EPYC, Intel Xeon).", "r²SCAN relaxation, 128 runs (162 atoms): 101 to 951 s each on 16 vCPUs (AMD EPYC, Intel Xeon).", "HSE06 single point, 4 runs (162 atoms): 421 to 576 s each on 16 vCPUs (AMD EPYC)."]}